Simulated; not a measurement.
{"formula": "Sr2ZnIn3", "space_group": "Pmm2", "property": "relaxed structure and formation energy", "method": {"name": "r²SCAN", "program": "dft", "known_error": "On alloys and other crystals with few anions or none in our tests, it missed measured formation enthalpies by 0.05 eV per atom and volumes by 1.5% on average. Its competing phases and elements may have used any of our builds. Put on one zero, their energies agreed within 0.13 meV per atom in nine of ten, but about one magnetic run in fifty ended in another state."}, "notes": ["A learned potential took the relaxation's first steps, and DFT finished it. No distortion of lower symmetry was looked for, except any that an order of spins or orbitals brings, so the crystal may be unstable against one.", "The hull is built from a list of measured and predicted phases of these elements, in the same method. Most of those were relaxed by a learned potential and then loosely by DFT, which in a few left the potential's cell as it was.", "The states at the Fermi level are averaged over about 0.1 eV.", "A label such as Sr1 counts that element's sites, in the structure's order.", "The formation energy is relative to fcc Sr (ferromagnetic in r²SCAN, unlike the real metal; the moments lower that metal by about 8 meV per Sr atom), hcp Zn and tetragonal In."], "caution": "Some of these results are doubtful; see the notes after them.", "values": {"formation_energy_eV_per_atom": -0.502, "energy_above_hull_meV_per_atom": 36, "cohesive_energy_eV_per_atom": 2.54, "band_gap_eV": 0.0, "states_at_fermi_level_per_eV_per_atom": 0.38, "unenhanced_sommerfeld_coefficient_mJ_per_K2_per_mol_of_atoms": 0.89, "density_g_per_cm3": 5.57, "volume_Å3_per_atom": 29.06, "magnetic_order": "none", "dimensions_of_bonding": 3, "is_polar": true, "nearest_neighbours_Å": {"Zn–In": 2.73, "In–In": 2.89, "Sr–In": 3.41, "Sr–Zn": 3.46}, "neighbours": {"Sr1": "2 Zn at 3.46 Å and 10 In (8 at 3.54 and 2 at 3.66 Å)", "Sr2": "8 In (2 at 3.41, 4 at 3.49 and 2 at 3.57 Å) and 4 Zn at 3.51 Å", "Zn": "3 In (1 at 2.73 and 2 at 2.76 Å) and 6 Sr (2 at 3.46 and 4 at 3.51 Å)", "In1": "1 Zn at 2.73 Å, 2 In at 2.89 Å and 6 Sr (4 at 3.49 and 2 at 3.66 Å)", "In2": "2 Zn at 2.76 Å, 1 In at 2.90 Å and 6 Sr (2 at 3.41 and 4 at 3.54 Å)", "In3": "3 In (2 at 2.89 and 1 at 2.90 Å) and 6 Sr (4 at 3.54 and 2 at 3.57 Å)"}, "lowest_mixture_of_other_formulas": [{"formula": "SrIn2", "space_group": "P6_3/mmc", "share_of_atoms": 0.6, "formation_energy_eV_per_atom": -0.621, "structure_is_from": "the Materials Project"}, {"formula": "SrIn", "space_group": "Fdd2", "share_of_atoms": 0.2, "formation_energy_eV_per_atom": -0.564, "structure_is_from": "the Materials Project"}, {"formula": "SrZn5", "space_group": "Pnma", "share_of_atoms": 0.2, "formation_energy_eV_per_atom": -0.26, "structure_is_from": "the Materials Project"}], "energy_above_that_mixture_meV_per_atom": 36}, "structure": {"cell": {"a": 4.211, "b": 4.888, "c": 8.471}, "sites": [["Sr", "1a", 0, 0, 0], ["Sr", "1b", 0, 0.5, 0.4886], ["Zn", "1c", 0.5, 0, 0.3238], ["In", "1c", 0.5, 0, 0.6462], ["In", "1d", 0.5, 0.5, 0.1716], ["In", "1d", 0.5, 0.5, 0.8287]], "relaxed_in": "r²SCAN", "before_relaxation": {"source": "a calculated one from the Alexandria database", "space_group": "Pmm2", "cell": {"a": 4.047, "b": 5.006, "c": 8.638}, "sites": [["Sr", "1a", 0, 0, 0], ["Sr", "1b", 0, 0.5, 0.4881], ["Zn", "1c", 0.5, 0, 0.3226], ["In", "1c", 0.5, 0, 0.6461], ["In", "1d", 0.5, 0.5, 0.171], ["In", "1d", 0.5, 0.5, 0.8282]]}}, "notes_on_the_results": {"notes": ["Another structure of this formula, one from Alexandria in space group Cm, lies 32 meV per atom below the crystal. That structure has a formation energy of −0.534 eV per atom and 28.2 Å³ per atom, and is listed with 6 atoms in its primitive cell. On its own mesh of k-points, that structure's gap is zero in r²SCAN.", "No moments survive from a start with parallel spins."]}, "run_times": {"relaxation_and_ground_state": ["The learned potential PET-MAD, first guess at the structure, which DFT may not use (6 atoms): 11 s on 4 vCPUs (AMD EPYC).", "r²SCAN single point, 4 runs (6 atoms): from 12 s (180 k-points, light settings) to 20 s (180 k-points, spin-polarised, light settings) on 4 vCPUs (AMD EPYC), summing to 67 s.", "r²SCAN relaxation (6 atoms, 216 k-points, 5 steps): 28 s on 4 vCPUs (AMD EPYC).", "r²SCAN single point with band energies (6 atoms, 252 k-points, bands at 236 k-points): 10 s on 16 vCPUs (AMD EPYC).", "Together these used 9.7 vCPU-minutes."]}}